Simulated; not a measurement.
{"formula": "Pd5Si", "space_group": "Cm", "property": "optical response and colour of a metal", "method": {"name": "r²SCAN", "program": "dft", "known_error": "In our tests on 21 metals, its reflectance near 633 nm missed the measured one by 4 percentage points in the median, but by 19 to 28 in copper, TiN and AuAl₂, and in an earlier test by 38 in VN."}, "notes": ["The spectrum is that of independent particles, without local fields or spin–orbit coupling. The free electrons' damping isn't calculated, but taken as 0.1 eV. The transitions between bands are smeared by 0.1 eV, and their lifetimes, which would smooth peaks and dips, are left out.", "A reflectance is a flat surface's at normal incidence, and the colour is that of its mirror reflection in daylight. They and ε are means over polarisations. The film is free-standing and has that mean ε, and the sunlight is AM1.5G. The sphere is far smaller than the wavelength, and a value for a range is a mean over photon energy.", "The lowest plasmon is taken as the first energy at which ε₁ rises through zero with an ε₂ under 2, or under 5 if that zero is sharp."], "caution": "The crystal's structure or ground state is in some doubt; see the notes after the results.", "structure": {"cell": {"a": 8.92, "b": 4.21, "c": 5.393, "beta": 120.06}, "sites": [["Pd", "2a", 0, 0, 0], ["Pd", "2a", 0.0621, 0, 0.537], ["Pd", "2a", 0.3315, 0, 0.1029], ["Pd", "2a", 0.4029, 0, 0.6532], ["Pd", "2a", 0.6985, 0, 0.3325], ["Si", "2a", 0.6999, 0, 0.8006]], "relaxed_in": "r²SCAN", "starting_structure": "a calculated one from the Alexandria database"}, "values": {"unscreened_plasma_energy_of_free_electrons_eV": 5.43, "least_unscreened_plasma_energy_over_polarisations_eV": 4.86, "polarisation_of_plasmon_and_onset": "in the direction in which the crystal conducts best", "lowest_plasmon_eV": null, "interband_onset_eV": null, "reflectance_percent": {"450 nm": 51, "550 nm": 56, "633 nm": 61, "650 nm": 62}, "permittivity_at_633_nm": {"ε1": -7.2, "ε2": 17}, "interband_ε2": {"0.5 eV": 45, "0.75 eV": 43, "1 eV": 35, "1.25 eV": 29, "1.5 eV": 24, "2 eV": 16, "3 eV": 11, "5 eV": 5.3}, "plasmonic_quality_−ε1/ε2_at_633_nm": 0.44, "colour_CIELAB": {"L*": 80, "a*": 1, "b*": 5, "C*": 5}, "sunlight_absorbed_by_an_opaque_piece_percent": 36, "daylight_through_a_10_nm_film_percent": 28, "width_of_hyperbolic_range_eV": 0.0, "absorption_of_a_small_sphere_in_water_um2_per_um3": {"400 to 700 nm": 20, "700 to 1350 nm": 4.8}, "mean_interband_ε2_from_800_to_2500_nm": 35}, "ground_state": {"method": "r²SCAN", "program": "dft", "energy_above_hull_meV_per_atom": 63, "magnetic_order": "none"}, "notes_on_the_results": {"notes": ["The free electrons' plasma energy is 5.43 eV (5.8 along b, 5.6 at 56° from c and 4.9 at 26° from a). The plasmon is given for light polarised in the direction in which the crystal conducts best. That polarisation's ε₁ first rises through zero at 5.51 eV, but with an ε₂ of 4.9 that is too damped to count as a plasmon. With such a loss a zero counts only if its width is under a fifth of its energy, and this one's width is more than that energy. That polarisation has no plasmon up to 24 eV.", "For light polarised in the direction in which the crystal conducts best, the ε₂ of the transitions between bands is already over 1 at 0.3 eV, the lowest energy that is looked at, so no onset is given.", "At 633 nm, depending on the polarisation, the reflectance runs from 58 to 63%, a contrast of 4 points by the unrounded values.", "The absorption of a small sphere of it in water has no strong, clear peak between 0.5 and 5 eV, but rises to 77 μm² per μm³ by 5 eV. The sphere's plasmon needs ε₁ near −3.5 and a small ε₂.", "From 5.73 eV to 7.41 eV, ε₁ is negative for one polarisation and positive for another, and that is the widest of several such stretches. But to count as hyperbolic it has to be larger in size than ε₂ in both, and no such range is 0.05 eV wide. Within that stretch it comes nearest at 7.20 eV, where ε is −0.35 + 3.6i at 7° from a and 0.36 + 3.6i along b.", "The remaining notes are on the crystal's structure and ground state.", "Another structure of this formula, one built by analogy with a form of Pd₅Ge, in space group C2/m, lies 54 meV per atom below the crystal."]}, "run_times": {"this_property": ["r²SCAN single point with independent-particle optics (6 atoms, 700 k-points, 350-point k-mesh for the optics, 102 bands, k·p interpolation between the k-points): 2.5 min on 4 vCPUs (AMD EPYC)."]}}